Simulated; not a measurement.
{"formula": "RhSnS", "space_group": "P2_1/c", "property": "point defect", "of": {"defect": "P on S's site"}, "method": {"name": "HSE06 supercell at one k-point, with the atoms held where r²SCAN left them after a search in PBEsol, and corrected for its size", "program": "VASP 6.6.1, with our DFT code for the band gap and the permittivities, our DFT code for the step to the valence-band top, and pydefect 0.10.1 for the correction", "known_error": "Only two deep acceptors' levels were checked, which were 0.06 and 0.13 eV deeper than measured. Any check of this hybrid's levels against measurement, here or in the notes, used r²SCAN's step from the supercell's highest filled level to the valence-band top. None was repeated with the hybrid's own step, which is used here. That step is calculated in our DFT code, and is taken to be the same in VASP."}, "notes": ["Charges from +1 to −1 were calculated, in a supercell of 72 atoms whose images lie 11.7 Å apart. There, at one mean-value k-point, away from Γ, VASP relaxed eight defect structures with PBEsol, and then, with r²SCAN, the best at each charge that the defect held. A relaxation stops, often at its first step in the second functional, once it is predicted to gain under 4 meV more in the first or 8 meV in the second, and that gain is counted. One that runs out of steps may have up to 50 meV left. The size correction (after Kumagai and Oba) uses a static permittivity of 30 to 41 by axis.", "This method can miss carriers that trap themselves on low-spin Co in its oxides, so it may miss one on Rh here, and a shallow level may in truth be deep.", "Only the nearest neighbours are listed, so longer bonds may be left out.", "A shallow level's depth isn't the hybrid's own, since the model takes its mass and permittivity from the study in r²SCAN."], "caution": "Some of these results are doubtful; see the notes after them.", "structure": {"cell": {"a": 6.234, "b": 6.208, "c": 6.264, "beta": 111.93}, "sites": [["Rh", "4e", 0.2024, 0.0128, 0.1945], ["Sn", "4e", 0.3516, 0.6319, 0.1272], ["S", "4e", 0.1499, 0.1313, 0.8186]], "relaxed_in": "r²SCAN", "starting_structure": "a calculated one from the Alexandria database"}, "values": {"host_band_gap_eV": 0.55, "stable_charges": null, "transition_levels": [{"charges": "0/-1", "above_valence_band_eV": 0.0, "below_conduction_band_eV": 0.55, "kind": "shallow acceptor"}]}, "ground_state": {"method": "r²SCAN", "program": "our DFT code", "energy_above_hull_meV_per_atom": 0, "magnetic_order": "none"}, "notes_on_the_results": {"notes": ["VASP then ran HSE06 on two of the defect's structures and on the perfect cell, with the atoms held. Those are the states that were stable in r²SCAN or might become so, and the hybrid hasn't tested any other charge. The valence-band top is the perfect cell's highest level, moved by HSE06's own step from its k-point to the true top, and the gap of 0.6 eV is HSE06's by our DFT code. These values leave out spin–orbit coupling, which hardly changes the ground state's gap. The step from the perfect cell's highest filled level to the valence-band top is 0.40 eV, by two HSE06 runs in our DFT code on r²SCAN's structures: the perfect supercell at its one k-point, and the crystal's own cell on a k-mesh. Having only one k-point shifts that level, usually downwards through the exact exchange, and counting the step from it cancels that error.", "The level (0/−1) is shallow: no deeper state of its hole was found, and a hydrogen-like model with a calculated band mass of 0.38 free-electron masses binds it by under 0.01 eV.", "Counting from the valence-band top, the study from r²SCAN's energies, in the same gap, has (0/−1) shallow, under 0.01 eV from the valence-band top by a hydrogen-like model.", "At a charge of −1, it has 3 Rh at 2.36 Å and 1 Sn at 2.58 Å, where S had 3 Rh at 2.34 to 2.41 Å and 1 Sn at 2.61 Å.", "In HSE06 some of the charge is in a band at a charge of 0, so that state is left out.", "These further numbers aren't settled. A state at a charge of 0 isn't counted, since some of the charge is in a band. If it is counted, then by HSE06's own states, at 0 and −1, (0/−1) lies 0.07 eV inside the valence band. The energy of so spread a hole depends on the cell. At its one k-point, the perfect crystal's highest filled level lies 0.40 eV below the valence-band top, and the hole gains up to 0.10 eV by exchange with itself.", "This study doesn't settle the stable charges, so no value is given for them.", "The remaining notes are on the crystal's structure and ground state.", "In r²SCAN, a gap as narrow as this crystal's is often half the real one, or less."]}, "run_times": {"this_property": ["Our DFT code, r²SCAN single point (12 atoms, 40 k-points): 14 s on 4 vCPUs (Intel Xeon Platinum 8175M).", "Our DFT code, HSE06 single point with band energies, 2 runs (12 atoms, 72 k-points): 3.5 min (bands at 5 k-points) and 3.7 min (bands at 7 k-points) on 16 vCPUs.", "Our DFT code, HSE06 single point (12 atoms, 72 k-points): 1.9 min on 16 vCPUs (AMD EPYC).", "Our DFT code, r²SCAN single point with band energies (12 atoms, 90 k-points, bands at 4 k-points): 6 s on 16 vCPUs (AMD EPYC).", "Our DFT code, r²SCAN DFPT Γ-point phonons, permittivity and Born charges with their ground state (12 atoms, 180 k-points, 8×8×8 k-mesh for the density and further k-points of its own for the field's response): 4.0 min on 16 vCPUs (AMD EPYC).", "pydefect, finite-size charge corrections, 9 runs: 2 to 3 s each on 4 vCPUs, summing to 21 s.", "Our DFT code, HSE06 single point of the perfect supercell for the step to the valence-band top (72 atoms, 1 k-point): 2.3 min on 16 vCPUs (Intel Xeon).", "Our DFT code, HSE06 single point with band edges for the step to the valence-band top (12 atoms, 100 k-points): 2.8 min on 16 vCPUs (Intel Xeon).", "Its runs, timed or not, include those on the perfect crystal, and the semilocal search for the defect's structures."]}}